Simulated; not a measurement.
{"material": "amorphous SiO₂/largely crystalline HfO₂ with an oxide layer of 75% Ba and 25% W", "family": "dipole layers between amorphous silica and largely crystalline hafnia", "design": {"dopant": "W", "codopant": "Ba", "share": 75}, "added_cations_1e14_per_cm2": {"Ba": 5.44, "W": 1.81}, "method": "Learned potentials made this structure. NEP89 quenched the two films, and PET-MAD relaxed them, and then, with every mass set to 25 u, melted the middle of the stack at 5000 K, held it at 3200 K for 4.5 ps, cooled it to 1400 K in 9 ps and then to 100 K, and relaxed it. r²SCAN at 500 eV (PAW, Γ point, dipole correction) then relaxed it for up to 12 steps, towards 0.12 eV/Å. Atoms tagged 0 stayed where the potentials put them, and those tagged 2 moved as one body. The undoped stacks' and crystalline oxides' values were calculated beforehand in the DFT code, with the same PAW files. A threshold shift is the vacuum step of a blank, which is the same stack with a layer of HfO₂, less this stack's.", "check_against_measurements": "This method missed its check: for six elements, differences between mean shifts were 0.32 V off, where 0.25 was allowed and predicting no change gives 0.44. That supports a large change's direction, and not its size. The other quantities are unchecked. No measured shift was compared for Ba. No measured shift was compared for W.", "limits": "There is no silicon channel, gate metal or fixed charge, and the layer was put at the interface by hand. The potentials have no explicit long-range electrostatics. PET-MAD's energies favour large dipoles more than r²SCAN's do, so it probably exaggerates differences between layers. The slab's free faces can set its gap. The melt's height is fixed by an assumed volume for each oxide, which the added thickness mostly repeats.", "note": "This is one small glass. Its step scatters from glass to glass by 0.6 to 1.2 V, depending on the layer, so only the mean of many is a prediction. A state's shares are as the DFT code divides it among the atoms, and another division would give other shares.", "zero_of_the_shifts": "The blank only adds HfO₂ to HfO₂, which should shift nothing, yet its vacuum step lies 0.26 ± 0.05 V from that of the stack with no layer, for an unknown cause. So the zero of these shifts is unsure by about that much, and those from the blank were mostly more negative than the measured ones.", "threshold_shift_of_all_cells_V": {"mean": -1.109, "standard_error": 0.077, "cells": 126, "mean_from_the_stack_with_no_layer": -0.844}, "r2SCAN": {"vacuum_step_hafnia_less_silica_eV": 0.218, "slab_gap_eV": 3.457, "highest_filled_state_shares": {"O": 0.96, "Si": 0.0, "Hf": 0.04, "Ba": 0.0, "W": 0.0}, "lowest_empty_state_shares": {"O": 0.39, "Si": 0.01, "Hf": 0.02, "Ba": 0.01, "W": 0.56}, "threshold_shift_V": -1.217, "largest_force_left_eV_per_angstrom": 0.08, "dopants": {"Ba": {"effective_coordination_number": 5.43, "oxygen_bond_angstrom": 2.683, "share_of_its_oxygens_on_Si": 0.31, "share_of_its_oxygens_on_Hf": 0.62}, "W": {"effective_coordination_number": 4.41, "oxygen_bond_angstrom": 1.839, "share_of_its_oxygens_on_Si": 0.2, "share_of_its_oxygens_on_Hf": 0.5}}, "Si_O_Si_bridges": 43, "oxygens_on_one_Si": 9, "O_O_bonds": 0}, "structure_from_the_learned_potentials": {"cell_angstrom": [10.5, 10.5, 30.0], "elements": "O O Si Si Si Si O Si O O O Si O O O O O O O O Si Si Si Si O O O O O O O Si O O O O O O Si O Si O O O Si Si Si Si O O Si Si Si O O O Si O O O O O O Si Si Si O O O O O O Hf O O O Hf O Hf O O Hf Hf O Hf O O O O Hf O Hf Hf O O O O O O O O O O O O O O O O Hf O O Hf Hf O Hf O O O O Hf Hf Hf O Hf Hf Hf Hf O O O O O O Hf O O O O Hf Hf O O Hf O Ba Ba O Ba O O O Ba Ba W W O Ba O O O O O O", "tags": "01000011111001110101001001000010001001101101101111101111101100010011000011211122222122212221112211222121211111121222211212121221121122211211212111111111111111111111", "positions_angstrom": [[1.488, 1.186, 6.94], [3.544, 1.452, 9.824], [5.208, 3.607, 6.284], [2.001, 6.512, 8.505], [0.108, 1.765, 7.635], [2.524, 10.424, 6.714], [0.298, 3.755, 11.068], [8.009, 0.968, 12.069], [3.584, 3.182, 11.748], [3.727, 0.459, 12.222], [6.947, 2.231, 12.078], [10.142, 4.735, 7.935], [2.964, 9.984, 8.233], [9.582, 7.927, 13.514], [4.976, 9.744, 10.18], [8.28, 0.343, 13.484], [0.076, 7.246, 5.141], [3.38, 8.238, 16.029], [6.92, 10.474, 6.153], [5.984, 9.641, 12.653], [5.449, 0.636, 6.487], [6.545, 5.991, 6.426], [4.231, 4.645, 11.538], [3.738, 6.014, 6.149], [5.057, 3.62, 7.901], [6.63, 3.797, 9.923], [7.717, 6.801, 5.67], [5.443, 2.107, 5.808], [2.614, 6.814, 5.317], [1.752, 9.341, 5.783], [2.306, 7.077, 9.993], [5.653, 4.68, 8.964], [9.348, 0.839, 7.126], [1.266, 7.563, 7.509], [7.275, 7.897, 10.484], [9.539, 5.99, 7.114], [3.376, 6.123, 7.734], [3.84, 8.277, 11.886], [9.604, 4.833, 10.845], [9.103, 8.836, 6.256], [4.676, 9.67, 11.839], [0.225, 1.752, 9.251], [10.342, 3.314, 7.154], [9.473, 1.595, 11.619], [6.915, 3.736, 11.513], [9.23, 7.217, 6.07], [3.123, 1.684, 11.37], [4.825, 8.909, 16.238], [4.478, 5.128, 10.001], [9.206, 4.655, 9.274], [0.226, 2.16, 10.823], [4.172, 0.146, 9.112], [2.707, 7.196, 11.57], [8.308, 4.5, 11.777], [10.074, 6.276, 11.378], [1.453, 7.65, 12.473], [0.058, 6.876, 12.841], [7.96, 9.428, 8.35], [1.523, 1.528, 11.565], [7.704, 0.112, 10.686], [6.523, 4.466, 5.858], [3.907, 4.44, 5.721], [3.986, 0.092, 5.967], [7.433, 9.288, 9.863], [1.427, 7.761, 5.892], [8.323, 10.082, 6.924], [5.714, 4.601, 12.254], [3.272, 5.773, 12.178], [5.176, 6.732, 5.959], [1.083, 5.178, 8.545], [6.45, 5.825, 8.077], [5.37, 0.556, 8.106], [7.492, 1.821, 20.666], [7.661, 8.381, 19.168], [7.562, 4.196, 23.037], [0.095, 8.193, 19.022], [5.92, 9.637, 19.417], [9.316, 5.59, 21.125], [7.563, 7.976, 24.416], [0.568, 6.73, 22.834], [4.063, 4.201, 23.046], [5.813, 5.312, 23.32], [4.061, 7.979, 24.422], [9.293, 8.135, 21.149], [5.813, 0.068, 23.328], [0.563, 4.2, 23.046], [9.312, 1.43, 24.809], [5.842, 0.313, 21.218], [2.312, 1.435, 24.816], [4.062, 2.731, 24.44], [5.813, 1.432, 24.806], [0.567, 7.035, 20.633], [7.574, 6.965, 20.732], [0.236, 0.443, 19.062], [2.313, 9.128, 24.853], [2.312, 3.88, 24.859], [2.494, 2.786, 20.67], [9.882, 1.396, 16.145], [9.309, 3.876, 24.858], [0.565, 9.454, 23.036], [4.055, 1.482, 22.853], [4.235, 0.343, 19.108], [2.311, 6.685, 24.8], [9.318, 2.849, 20.9], [7.561, 1.478, 22.851], [9.656, 4.093, 17.224], [0.635, 5.528, 19.236], [5.895, 5.545, 21.091], [7.693, 5.661, 19.168], [5.99, 4.372, 19.051], [9.332, 0.356, 21.239], [4.051, 6.73, 22.836], [9.288, 9.564, 19.664], [0.564, 7.978, 24.421], [5.815, 9.124, 24.848], [2.313, 0.074, 23.334], [7.563, 9.45, 23.03], [2.339, 5.475, 21.224], [5.256, 8.632, 17.815], [4.061, 9.455, 23.036], [0.7, 2.432, 17.082], [0.562, 2.731, 24.441], [4.036, 1.444, 20.763], [9.314, 6.68, 24.788], [0.588, 1.574, 20.686], [9.313, 5.311, 23.32], [2.312, 5.318, 23.325], [4.042, 6.737, 20.761], [5.617, 8.068, 20.659], [5.816, 3.877, 24.859], [7.681, 3.141, 19.015], [2.254, 0.356, 21.22], [5.811, 6.683, 24.787], [0.564, 1.482, 22.854], [7.562, 2.729, 24.437], [4.016, 5.393, 19.16], [2.835, 3.285, 17.721], [9.311, 9.121, 24.846], [8.505, 4.918, 15.013], [9.362, 4.3, 19.458], [9.314, 0.068, 23.329], [1.136, 3.844, 15.641], [7.561, 6.724, 22.832], [2.259, 4.311, 19.455], [0.385, 5.614, 13.831], [3.776, 5.524, 16.041], [0.069, 10.332, 14.161], [5.617, 2.799, 20.52], [7.55, 2.579, 16.185], [2.222, 1.08, 16.683], [2.464, 7.871, 20.363], [7.565, 0.395, 19.218], [2.202, 9.299, 18.182], [7.072, 7.498, 13.047], [10.206, 5.076, 15.558], [3.992, 1.815, 16.801], [5.969, 8.205, 15.36], [7.635, 7.01, 16.914], [5.312, 2.507, 17.832], [4.736, 0.141, 16.262], [10.407, 6.613, 16.347], [0.55, 3.006, 19.087], [4.26, 2.747, 15.362], [5.984, 5.002, 17.17]]}, "structure_after_r2SCAN": {"cell_angstrom": [10.5, 10.5, 30.0], "elements": "O O Si Si Si Si O Si O O O Si O O O O O O O O Si Si Si Si O O O O O O O Si O O O O O O Si O Si O O O Si Si Si Si O O Si Si Si O O O Si O O O O O O Si Si Si O O O O O O Hf O O O Hf O Hf O O Hf Hf O Hf O O O O Hf O Hf Hf O O O O O O O O O O O O O O O O Hf O O Hf Hf O Hf O O O O Hf Hf Hf O Hf Hf Hf Hf O O O O O O Hf O O O O Hf Hf O O Hf O Ba Ba O Ba O O O Ba Ba W W O Ba O O O O O O", "tags": "01000011111001110101001001000010001001101101101111101111101100010011000011211122222122212221112211222121211111121222211212121221121122211211212111111111111111111111", "positions_angstrom": [[1.488, 1.186, 6.94], [3.564, 1.469, 9.808], [5.208, 3.607, 6.284], [2.001, 6.512, 8.505], [0.108, 1.765, 7.635], [2.524, 10.424, 6.714], [0.283, 3.641, 11.035], [8.031, 0.847, 12.057], [3.465, 3.253, 11.698], [3.894, 0.592, 12.231], [6.937, 2.079, 11.966], [10.142, 4.735, 7.935], [2.964, 9.984, 8.233], [9.497, 7.542, 13.602], [4.966, 9.741, 10.189], [8.271, 0.272, 13.492], [0.076, 7.246, 5.141], [3.301, 7.263, 15.9], [6.92, 10.474, 6.153], [5.916, 9.397, 12.668], [5.449, 0.636, 6.487], [6.545, 5.991, 6.426], [4.237, 4.656, 11.516], [3.738, 6.014, 6.149], [5.057, 3.62, 7.901], [6.613, 3.75, 9.89], [7.717, 6.801, 5.67], [5.443, 2.107, 5.808], [2.614, 6.814, 5.317], [1.752, 9.341, 5.783], [2.266, 7.044, 10.01], [5.653, 4.68, 8.964], [9.348, 0.839, 7.126], [1.266, 7.563, 7.509], [7.123, 7.744, 10.291], [9.539, 5.99, 7.114], [3.376, 6.123, 7.734], [3.498, 8.514, 11.859], [9.583, 4.706, 10.818], [9.103, 8.836, 6.256], [4.638, 9.672, 11.857], [0.24, 1.683, 9.235], [10.342, 3.314, 7.154], [9.488, 1.439, 11.562], [6.898, 3.602, 11.473], [9.23, 7.217, 6.07], [3.144, 1.707, 11.357], [4.735, 7.974, 15.995], [4.497, 5.151, 9.992], [9.188, 4.594, 9.245], [0.245, 2.047, 10.815], [4.172, 0.146, 9.112], [2.639, 7.199, 11.599], [8.295, 4.347, 11.743], [10.024, 6.15, 11.348], [1.356, 7.409, 12.55], [0.002, 6.545, 12.89], [7.96, 9.428, 8.35], [1.557, 1.422, 11.531], [7.713, -0.098, 10.748], [6.523, 4.466, 5.858], [3.907, 4.44, 5.721], [3.986, 0.092, 5.967], [7.365, 9.179, 9.821], [1.427, 7.761, 5.892], [8.323, 10.082, 6.924], [5.707, 4.46, 12.232], [3.416, 5.87, 12.175], [5.176, 6.732, 5.959], [1.083, 5.178, 8.545], [6.45, 5.825, 8.077], [5.37, 0.556, 8.106], [7.522, 0.765, 20.446], [7.666, 7.326, 18.977], [7.577, 3.128, 22.825], [0.115, 7.148, 18.854], [5.938, 8.6, 19.204], [9.322, 4.537, 20.898], [7.578, 6.909, 24.204], [0.583, 5.662, 22.622], [4.078, 3.134, 22.834], [5.828, 4.245, 23.108], [4.076, 6.912, 24.21], [9.294, 7.08, 20.971], [5.828, -0.999, 23.116], [0.578, 3.133, 22.834], [9.327, 0.363, 24.597], [5.87, -0.748, 21.003], [2.327, 0.368, 24.604], [4.077, 1.664, 24.228], [5.828, 0.365, 24.594], [0.579, 5.986, 20.433], [7.58, 5.906, 20.524], [0.231, -0.632, 18.911], [2.328, 8.06, 24.641], [2.328, 2.813, 24.647], [2.516, 1.709, 20.364], [9.891, 0.591, 15.967], [9.324, 2.808, 24.646], [0.58, 8.387, 22.824], [4.07, 0.415, 22.641], [4.25, -0.736, 18.924], [2.326, 5.618, 24.588], [9.339, 1.811, 20.656], [7.576, 0.41, 22.639], [9.667, 3.253, 16.962], [0.652, 4.493, 19.022], [5.906, 4.481, 20.873], [7.688, 4.623, 18.946], [6.003, 3.328, 18.848], [9.319, -0.68, 21.04], [4.066, 5.663, 22.624], [9.29, 8.501, 19.492], [0.58, 6.91, 24.209], [5.83, 8.056, 24.636], [2.328, -0.994, 23.122], [7.578, 8.383, 22.818], [2.356, 4.398, 21.009], [5.345, 7.696, 17.505], [4.076, 8.387, 22.824], [0.717, 1.703, 16.786], [0.578, 1.663, 24.229], [4.055, 0.376, 20.558], [9.329, 5.613, 24.576], [0.6, 0.528, 20.462], [9.328, 4.244, 23.108], [2.327, 4.25, 23.113], [4.051, 5.68, 20.558], [5.606, 6.998, 20.401], [5.831, 2.81, 24.647], [7.689, 2.098, 18.773], [2.267, -0.695, 21.004], [5.826, 5.616, 24.575], [0.579, 0.415, 22.642], [7.578, 1.661, 24.225], [4.027, 4.353, 18.938], [2.795, 2.39, 17.391], [9.326, 8.054, 24.634], [8.482, 4.079, 14.74], [9.357, 3.279, 19.231], [9.329, -1.0, 23.117], [1.094, 3.13, 15.301], [7.576, 5.657, 22.62], [2.27, 3.293, 19.241], [0.318, 5.177, 13.701], [3.748, 4.579, 15.913], [0.157, 9.873, 13.984], [5.633, 1.735, 20.279], [7.531, 1.669, 15.89], [2.14, 0.218, 16.344], [2.479, 6.808, 20.156], [7.581, -0.651, 19.001], [2.174, 8.356, 18.035], [7.044, 7.212, 12.85], [10.135, 4.332, 15.341], [3.931, 0.888, 16.473], [5.819, 7.299, 15.022], [7.474, 6.062, 16.704], [5.222, 1.484, 17.577], [4.608, -0.818, 15.973], [10.185, 5.818, 16.239], [0.547, 1.984, 18.814], [4.253, 1.838, 15.057], [5.975, 3.965, 16.962]]}, "run_times": ["melt and quench of 2 cells with the learned potential PET-MAD, 64 runs (164 atoms): 1,806 to 5,911 s each on 4 vCPUs (AMD EPYC, Intel Xeon).", "r²SCAN relaxation, 127 runs (164 atoms): 127 to 850 s each on 16 vCPUs (AMD EPYC, Intel Xeon).", "HSE06 single point, 4 runs (164 atoms): 457 to 719 s each on 16 vCPUs (AMD EPYC)."]}